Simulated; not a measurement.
{"formula": "IrAsS", "space_group": "P2_13", "property": "electric field gradients and quadrupole couplings", "method": {"name": "r²SCAN", "program": "dft", "known_error": "These runs use's own PAW data, which differ from the ground state's."}, "notes": ["The gradients are for atoms at rest. Vzz is the tensor's principal value of largest size. A coupling is the size of eQVzz/h, for the isotope's tabulated quadrupole moment Q (Stone, IAEA, INDC(NDS)-0833, 2021).", "Spin–orbit coupling is left out, which can move the gradients at and beside Ir. In our tests it moved some heavy elements' by next to nothing, and Bi's in Bi₂Se₃ by over half.", "The remaining notes are on the crystal's structure and ground state.", "The gap in r²SCAN is typically 20 to 30% too narrow, by our tests."], "structure": {"cell": {"a": 5.811}, "sites": [["Ir", "4a", 0.2531, 0.2531, 0.2531], ["As", "4a", 0.6331, 0.6331, 0.6331], ["S", "4a", 0.8628, 0.8628, 0.8628]], "relaxed_in": "r²SCAN", "starting_structure": "a calculated one from the Materials Project"}, "values": {"sites": {"Ir": {"Vzz_1e21_V_per_m2": -5.72, "asymmetry": 0.0, "Vzz_axis": "along ⟨111⟩", "isotope": "191Ir", "quadrupole_coupling_size_MHz": 113, "highest_NQR_line_MHz": 56.4}, "As": {"Vzz_1e21_V_per_m2": 27.1, "asymmetry": 0.0, "isotope": "75As", "quadrupole_coupling_size_MHz": 204, "highest_NQR_line_MHz": 102}, "S": {"Vzz_1e21_V_per_m2": 5.14, "asymmetry": 0.0, "isotope": "33S", "quadrupole_coupling_size_MHz": 8.63, "highest_NQR_line_MHz": 4.31}}}, "ground_state": {"method": "r²SCAN", "program": "dft", "energy_above_hull_meV_per_atom": 6, "magnetic_order": "none"}, "notes_on_the_results": {"notes": ["Among the atoms of Ir, Vzz lies along 4 different directions.", "By Löwdin's projections in the DFT code, Ir's d orbitals hold 7.97 electrons, and dxy + dx²−y² − (dxz + dyz)/2 − dz² is −0.12, with z along the axis of Vzz. These counts move charge from anions to cations, so they compare only between sites with like neighbours, and to about 0.03 electron. A positive imbalance makes Vzz more positive, but uneven p orbitals, which aren't counted, often outweigh it.", "The gradient at Ir is less sure than the known error says.", "The remaining notes are on the crystal's structure and ground state.", "The crystal lies 6 meV per atom above another structure of this formula, one built by analogy with a form of IrSbS, in space group Pca2_1."]}, "run_times": {"this_property": ["r²SCAN single point with electric field gradients (12 atoms, 250 k-points): 31 s on 4 vCPUs (Intel Xeon).", "r²SCAN single point (12 atoms, 250 k-points): 18 s on 4 vCPUs (AMD EPYC).", "Together these used 3.3 vCPU-minutes."]}}